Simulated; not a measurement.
{"formula": "CaNb2Rh3", "space_group": "P4/mmm", "property": "relaxed structure and formation energy", "method": {"name": "r²SCAN", "program": "dft", "known_error": "On alloys and other crystals with few anions or none in our tests, it missed measured formation enthalpies by 0.05 eV per atom and volumes by 1.5% on average. Its competing phases and elements may have used any of our builds. Put on one zero, their energies agreed within 0.13 meV per atom in nine of ten, but about one magnetic run in fifty ended in another state."}, "notes": ["A learned potential took the relaxation's first steps, and DFT finished it. No distortion of lower symmetry was looked for, except any that an order of spins or orbitals brings, so the crystal may be unstable against one.", "The hull is built from a list of measured and predicted phases of these elements, in the same method. Most of those were relaxed by a learned potential and then loosely by DFT, which in a few left the potential's cell as it was.", "In our tests the cohesive energies of 22 transition metals missed by 0.4 eV per atom on average, and a compound carries its elements' errors in proportion.", "The states at the Fermi level are averaged over about 0.1 eV.", "A label such as Rh1 counts that element's sites, in the structure's order.", "The formation energy is relative to fcc Ca, bcc Nb and fcc Rh.", "Our list of phases has no other structure of this formula, so none was compared."], "structure": {"cell": {"a": 3.139, "c": 10.701}, "sites": [["Ca", "1a", 0, 0, 0], ["Nb", "2g", 0, 0, 0.3427], ["Rh", "1d", 0.5, 0.5, 0.5], ["Rh", "2h", 0.5, 0.5, 0.2093]], "relaxed_in": "r²SCAN", "before_relaxation": {"source": "a calculated one from the Alexandria database", "space_group": "P4/mmm", "cell": {"a": 3.161, "c": 10.702}, "sites": [["Ca", "1a", 0, 0, 0], ["Nb", "2g", 0, 0, 0.3424], ["Rh", "1d", 0.5, 0.5, 0.5], ["Rh", "2h", 0.5, 0.5, 0.2044]]}}, "values": {"formation_energy_eV_per_atom": -0.381, "energy_above_hull_meV_per_atom": 69, "cohesive_energy_eV_per_atom": 5.59, "band_gap_eV": 0.0, "states_at_fermi_level_per_eV_per_atom": 1.09, "unenhanced_sommerfeld_coefficient_mJ_per_K2_per_mol_of_atoms": 2.57, "density_g_per_cm3": 8.42, "volume_Å3_per_atom": 17.57, "magnetic_order": "none", "dimensions_of_bonding": 3, "is_polar": false, "nearest_neighbours_Å": {"Nb–Rh": 2.64, "Ca–Ca": 3.14}, "neighbours": {"Ca": "4 Ca at 3.14 Å and 8 Rh at 3.15 Å [cuboctahedron]", "Nb": "8 Rh (4 at 2.64 and 4 at 2.79 Å) and 5 Nb (4 at 3.14 and 1 at 3.37 Å)", "Rh1": "8 Nb at 2.79 Å and 6 Rh (2 at 3.11 and 4 at 3.14 Å)", "Rh2": "4 Nb at 2.64 Å, 5 Rh (1 at 3.11 and 4 at 3.14 Å) and 4 Ca at 3.15 Å"}, "shortest_distances_of_other_pairs_Å": {"Ca–Nb": 3.67}, "lowest_mixture_of_other_formulas": [{"formula": "CaNbRh2", "space_group": "P4/mmm", "share_of_atoms": 0.667, "formation_energy_eV_per_atom": -0.45, "structure_is_by_analogy": true}, {"formula": "Nb2Rh", "space_group": "P4_2/mnm", "share_of_atoms": 0.2, "formation_energy_eV_per_atom": -0.365, "structure_is_from": "Alexandria"}, {"formula": "NbRh3", "space_group": "P6_3/mmc", "share_of_atoms": 0.133, "formation_energy_eV_per_atom": -0.582, "structure_is_from": "the Materials Project"}], "energy_above_that_mixture_meV_per_atom": 69}, "notes_on_the_results": {"notes": ["No lower state came from starting with parallel or opposed spins. The first, coarse run had moments, which died in the relaxation."]}, "run_times": {"relaxation_and_ground_state": ["The learned potential PET-MAD, first guess at the structure, which DFT may not use (6 atoms): 10 s on 4 vCPUs (AMD EPYC).", "r²SCAN single point, 16 runs: from 7 s (6 atoms, 288 k-points, light settings) to 23 s (12 atoms, 144 k-points, spin-polarised, light settings) on 4 vCPUs (AMD EPYC), summing to 3.2 min.", "r²SCAN relaxation, 2 runs (6 atoms, 384 k-points, spin-polarised): 20 s (11 steps) and 30 s (16 steps) on 16 vCPUs (Intel Xeon).", "r²SCAN single point with band energies (6 atoms, 486 k-points, bands at 207 k-points): 15 s on 4 vCPUs (AMD EPYC).", "Together these used 28 vCPU-minutes."]}}